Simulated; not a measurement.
{"formula": "SrMg9Ir2", "space_group": "I4_1/amd", "property": "relaxed structure and formation energy", "method": {"name": "r²SCAN", "program": "dft", "known_error": "On alloys and other crystals with few anions or none in our tests, it missed measured formation enthalpies by 0.05 eV per atom and volumes by 1.5% on average. Its competing phases and elements may have used any of our builds. Put on one zero, their energies agreed within 0.13 meV per atom in nine of ten, but about one magnetic run in fifty ended in another state."}, "notes": ["A learned potential took the relaxation's first steps, and DFT finished it. No distortion of lower symmetry was looked for, except any that an order of spins or orbitals brings, so the crystal may be unstable against one.", "The values with spin–orbit coupling rest on a further run, with no atom moved. All the others leave it out.", "The hull is built from a list of measured and predicted phases of these elements, in the same method. Most of those were relaxed by a learned potential and then loosely by DFT, which in a few left the potential's cell as it was.", "In our tests the cohesive energies of 22 transition metals missed by 0.4 eV per atom on average, and a compound carries its elements' errors in proportion.", "The states at the Fermi level are averaged over about 0.1 eV.", "A label such as Mg1 counts that element's sites, in the structure's order.", "The formation energy is relative to fcc Sr (ferromagnetic in r²SCAN, unlike the real metal; the moments lower that metal by about 8 meV per Sr atom), hcp Mg and fcc Ir.", "Our list of phases has no other structure of this formula, so none was compared."], "values": {"formation_energy_eV_per_atom": -0.236, "energy_above_hull_meV_per_atom": 32, "cohesive_energy_eV_per_atom": 2.86, "band_gap_eV": 0.0, "states_at_fermi_level_per_eV_per_atom": 0.41, "unenhanced_sommerfeld_coefficient_mJ_per_K2_per_mol_of_atoms": 0.97, "density_g_per_cm3": 4.45, "volume_Å3_per_atom": 21.48, "magnetic_order": "none", "formation_energy_with_spin_orbit_eV_per_atom": -0.227, "band_gap_with_spin_orbit_eV": 0.0, "states_at_fermi_level_with_spin_orbit_per_eV_per_atom": 0.4, "dimensions_of_bonding": 3, "is_polar": false, "nearest_neighbours_Å": {"Mg–Ir": 2.76, "Mg–Mg": 2.86, "Sr–Mg": 3.68}, "neighbours": {"Sr": "18 Mg (8 at 3.68, 2 at 3.82 and 8 at 3.83 Å) and 4 Ir at 4.08 Å", "Mg1": "8 Mg at 3.01 Å, 4 Ir at 3.06 Å and 2 Sr at 3.82 Å", "Mg2": "2 Ir at 2.76 Å, 8 Mg at 2.86 to 3.31 Å and 2 Sr at 3.68 and 3.83 Å", "Ir": "10 Mg (8 at 2.76 and 2 at 3.06 Å) and 2 Sr at 4.08 Å"}, "lowest_mixture_of_other_formulas": [{"formula": "Mg3Ir", "space_group": "P6_3cm", "share_of_atoms": 0.565, "formation_energy_eV_per_atom": -0.35, "structure_is_from": "the Materials Project"}, {"formula": "SrMg2", "space_group": "P6_3/mmc", "share_of_atoms": 0.25, "formation_energy_eV_per_atom": -0.111, "structure_is_from": "the Materials Project"}, {"formula": "Mg44Ir7", "space_group": "F-43m", "share_of_atoms": 0.185, "formation_energy_eV_per_atom": -0.228, "structure_is_from": "the Materials Project"}], "energy_above_that_mixture_meV_per_atom": 32}, "structure": {"origin_choice": 2, "cell": {"a": 11.613, "c": 7.647}, "sites": [["Sr", "4a", 0, 0.75, 0.125], ["Mg", "4b", 0, 0.25, 0.375], ["Mg", "32i", 0.123, 0.0522, 0.2012], ["Ir", "8d", 0, 0, 0.5]], "relaxed_in": "r²SCAN", "before_relaxation": {"source": "a calculated one from the Alexandria database", "space_group": "I4_1/amd", "origin_choice": 2, "cell": {"a": 11.654, "c": 7.706}, "sites": [["Sr", "4a", 0, 0.75, 0.125], ["Mg", "4b", 0, 0.25, 0.375], ["Mg", "32i", 0.1228, 0.0516, 0.2002], ["Ir", "8d", 0, 0, 0.5]]}}, "notes_on_the_results": {"notes": ["The relaxed crystal is itself among the listed phases, one from Alexandria.", "No lower state came from starting with parallel or opposed spins."]}, "run_times": {"relaxation_and_ground_state": ["The learned potential PET-MAD, first guess at the structure, which DFT may not use (24 atoms): 12 s on 4 vCPUs (Intel Xeon).", "r²SCAN single point, 3 runs (24 atoms): from 17 s (81 k-points, light settings) to 20 s (3×3×3 k-mesh, spin-polarised) on 4 vCPUs (AMD EPYC), summing to 56 s.", "r²SCAN single point, 8 runs: from 10 s (24 atoms, 81 k-points, spin-polarised, light settings) to 41 s (48 atoms, 48 k-points, spin-polarised, light settings) on 16 vCPUs (AMD EPYC), summing to 3.1 min.", "r²SCAN relaxation (24 atoms, 96 k-points, 5 steps): 15 s on 16 vCPUs (AMD EPYC).", "r²SCAN single point with band energies (24 atoms, 96 k-points, bands at 51 k-points): 16 s on 16 vCPUs (AMD EPYC).", "r²SCAN single point with density of states (24 atoms, 45 k-points, 360-point k-mesh for the density of states): 36 s on 16 vCPUs (AMD EPYC).", "r²SCAN+SOC single point with density of states (24 atoms, 45 k-points, 360-point k-mesh for the density of states): 42 s on 16 vCPUs (AMD EPYC).", "Together these used 83 vCPU-minutes."]}}